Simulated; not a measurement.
{"material": "Fm-3m ZrO₂(110) on Pnma GeSe(100)", "family": "junctions of semiconductors and insulators", "design": {"substrate": "GeSe", "film": "ZrO2 Fm-3m", "fit": 1}, "method": "One abrupt interface between two stoichiometric slabs in vacuum, at 0 K, with the film strained to the substrate. Indices are on the axes of each space group's standard setting. Each crystal was relaxed beforehand in r²SCAN+rVV10 in VASP. The learned potential PET-MAD ranked its faces and endings, and with D3 chose the arrangement, and but for magnetic metals and some other magnets set the film's thinning and inner displacements and each slab's far face, which DFT holds as they are. r²SCAN+rVV10 in our DFT code (PAW, 480 eV, dipole correction) relaxed up to 6 Å on each side of the interface, and the same atoms of each slab alone, for up to three pairs of endings. The values are those of the pair with the highest work of separation less the cost of its two cuts, which is the potential's less what the bare slabs gain in DFT. Band edges are those of the unstrained bulk crystals in HSE06, plus any spin–orbit shift from r²SCAN in VASP, lined up by the atoms' potentials in each slab's middle, and followed to the interface along any field there.", "check_against_measurements": {"summary": "The valence offsets were compared with published measurements on 103 pairs, whatever face was measured, and the conduction offsets on 40, many of them derived from measured gaps. They were 0.91 and 0.93 eV off (root mean square). Half of the valence offsets were within 0.38 eV, but 19 missed by over 1 eV, and the worst by 3.9 eV. Sorted afterwards, those with a face that is said to be made neutral by a partly filled plane, or with a warning of a field, did no better than predicting no change, and those with a gap of over 6 eV were about 1.2 eV off. The work and the dipole are unchecked. About a fifth of the library was added after this comparison: most of its magnets, ordered alloys and semimetals, every crystal of over 24 atoms, and those with Pr, Nd or a noble gas.", "properties": {"valence offset": {"bar": "missed, with a mean error in a change of 0.92 eV, against a bar of 0.35 and 1.76 for predicting no change", "least_change_taken_as_resolved": "0.95 eV"}, "conduction offset": {"bar": "missed, with a mean error in a change of 0.70 eV, against a bar of 0.35 and 1.42 for predicting no change", "least_change_taken_as_resolved": "0.95 eV"}}}, "known_limit": "Our DFT code often warns that a k-mesh, which is shifted off Γ, lacks the crystal's symmetry. For 107 bulk crystals with that warning, the HSE06 gaps were within 0.1 eV of VASP's. Its effect on the slabs is untested.", "warnings": ["Nothing tests how far the two crystals would react in time, or whether this interface could be grown. Other faces, endings or oxygen contents can give very different values."], "caution": "Some of these results are doubtful; see the notes after them.", "substrate": {"formula": "GeSe", "space_group": "Pnma", "lattice_lengths_A": [10.904, 3.785, 4.571], "face": "(100)", "cells_in_the_ending": 1, "outer_planes_before_relaxing": "GeSe, GeSe at 2.6 Å", "on_the_relaxed_bare_face": "each element's outermost atom lies at a depth of 0.0 Å for Ge and 0.2 Å for Se", "hse06_gap_eV": 1.33, "r2scan_rvv10_gap_without_spin_orbit_coupling_eV": 1.04, "spin_orbit_coupling_included": true, "bare_ionisation_energy_eV": 4.97, "bare_electron_affinity_eV": 3.63}, "film": {"formula": "ZrO2", "space_group": "Fm-3m", "lattice_lengths_A": [5.081, 5.081, 5.081], "face": "(110)", "cells_in_the_ending": 1, "outer_planes_before_relaxing": "ZrO₂, ZrO₂ at 1.8 Å", "on_the_relaxed_bare_face": "each element's outermost atom lies at a depth of 0.0 Å for O and 0.2 Å for Zr", "note": "The lattice lengths are the unstrained crystal's, and the bare levels the strained film's.", "hse06_gap_eV": 5.0, "r2scan_rvv10_gap_without_spin_orbit_coupling_eV": 3.89, "spin_orbit_coupling_included": true, "bare_ionisation_energy_eV": 6.25, "bare_electron_affinity_eV": 1.26}, "fit": "4 cells of ZrO₂(110) on 4 of GeSe(100), with [1-1-2] along [011], in 69.2 Å² and 212 atoms; the film is strained by −0.4% and −4.9% in the plane and +1.8% along its normal", "values": {"valence_offset_eV": -2.99, "conduction_offset_eV": 0.68, "work_of_separation_J_per_m2": 0.83, "shortest_distance_across_A": 1.83, "interface_dipole_eV": -1.7, "alignment": "straddling (type I), with the lower conduction edge in GeSe and the higher valence edge in GeSe"}, "standard_errors": {}, "definitions": {"valence_offset_eV": "The film's valence edge less the substrate's.", "conduction_offset_eV": "The film's conduction edge less the substrate's.", "work_of_separation_J_per_m2": "The energy to part the interface into two relaxed slabs, with the film still strained.", "shortest_distance_across_A": "The shortest distance between an atom of the substrate and one of the film.", "interface_dipole_eV": "How far joining raises the film's levels against the substrate's, from where a common vacuum level puts them."}, "search": ["the learned potential PET-MAD, with D3's dispersion, relaxed 32 placings, and has a work of separation of 0.93 J/m² for this one", "GeSe ends, before relaxing and in one cell of its face, in GeSe, GeSe at 2.6 Å", "ZrO₂ ends, before relaxing and in one cell of its face, in ZrO₂, ZrO₂ at 1.8 Å"], "other_endings": [], "bonding": "shortest distance across 1.83 Å (O–Ge, the film's atom first); contacts within 1.17 times their covalent radii and 0.7 Å of both atoms' shortest: O–Ge 2.9 per nm² at 1.83–1.96 Å, Zr–Se 2.9 per nm² at 2.90–2.91 Å, Zr–Ge 2.9 per nm² at 2.96–3.27 Å", "structure": {"cell_A": [[3.785, 4.571, 0.0], [-7.571, 9.142, 0.0], [0.0, 0.0, 60.48]], "symbols": "Ge Se Se Ge Ge Se Se Ge Ge Se Se Ge Ge Se Se Ge Ge Se Se Ge Ge Se Se Ge Ge Se Se Ge Ge Se Se Ge Ge Se Se Ge Ge Se Se Ge Ge Se Se Ge Ge Se Se Ge Ge Se Se Ge Ge Se Se Ge Ge Se Se Ge Ge Se Se Ge Ge Se Se Ge Ge Se Se Ge Ge Se Se Ge Ge Se Se Ge Zr O O Zr O O Zr O O Zr O O Zr O O Zr O O Zr O O Zr O O Zr O O Zr O O Zr O O Zr O O Zr O O Zr O O Zr O O Zr O O Zr O O Zr O O Zr O O Zr O O Zr O O Zr O O Zr O O Zr O O Zr O O Zr O O Zr O O Zr O O Zr O O Zr O O Zr O O Zr O O Zr O O Zr O O Zr O O Zr O O Zr O O Zr O O Zr O O Zr O O Zr O O Zr O O Zr O O Zr O O", "substrate_atoms": 80, "positions_from_the_learned_potential_A": [[-0.95, 7.39, 7.44], [-2.84, 9.11, 7.65], [-0.95, 6.83, 9.91], [-2.84, 5.12, 10.13], [-0.95, 8.61, 12.96], [-2.84, 6.91, 13.22], [-0.95, 4.62, 15.45], [-2.84, 6.33, 15.72], [-0.95, 7.39, 18.41], [-2.84, 9.09, 18.68], [-0.95, 6.81, 20.9], [-2.84, 5.1, 21.17], [-0.95, 8.61, 23.86], [-2.84, 6.91, 24.13], [-0.95, 4.62, 26.36], [-2.84, 6.33, 26.62], [-0.8, 7.53, 29.41], [-2.79, 9.19, 29.56], [-0.81, 7.2, 31.82], [-2.51, 5.49, 32.05], [-4.74, 7.39, 7.44], [-6.63, 9.11, 7.65], [-4.73, 6.83, 9.91], [-2.84, 9.69, 10.13], [-4.73, 8.61, 12.96], [-2.84, 11.48, 13.22], [-0.95, 9.19, 15.45], [-2.84, 10.9, 15.72], [-4.73, 7.39, 18.41], [-6.62, 9.09, 18.68], [-4.73, 6.81, 20.9], [-2.84, 9.67, 21.17], [-4.73, 8.61, 23.86], [-2.84, 11.48, 24.13], [-0.95, 9.19, 26.36], [-2.84, 10.9, 26.62], [-4.7, 7.46, 29.34], [-6.62, 9.13, 29.58], [-4.7, 6.86, 31.85], [-2.66, 9.51, 32.03], [-4.74, 11.96, 7.44], [0.94, 4.54, 7.65], [-4.73, 11.4, 9.91], [-6.63, 9.69, 10.13], [2.84, 4.04, 12.96], [0.95, 2.34, 13.22], [-4.73, 9.19, 15.45], [0.95, 1.75, 15.72], [-4.73, 11.96, 18.41], [0.95, 4.52, 18.68], [-4.73, 11.38, 20.9], [-6.62, 9.67, 21.17], [2.84, 4.04, 23.86], [0.95, 2.34, 24.13], [-4.73, 9.19, 26.36], [0.95, 1.75, 26.62], [-4.78, 12.02, 29.41], [0.97, 4.45, 29.88], [-4.62, 11.22, 31.94], [-6.52, 9.42, 32.13], [-0.95, 2.82, 7.44], [-2.84, 4.54, 7.65], [-0.95, 2.26, 9.91], [0.94, 5.12, 10.13], [-0.95, 4.04, 12.96], [0.95, 6.91, 13.22], [2.84, 4.62, 15.45], [0.95, 6.33, 15.72], [-0.95, 2.82, 18.41], [-2.84, 4.52, 18.68], [-0.95, 2.23, 20.9], [0.95, 5.1, 21.17], [-0.95, 4.04, 23.86], [0.95, 6.91, 24.13], [2.84, 4.62, 26.36], [0.95, 6.33, 26.62], [-0.8, 2.84, 29.47], [-2.62, 4.65, 29.73], [-0.93, 1.85, 32.03], [-0.18, 4.06, 33.04], [-3.78, 8.27, 52.79], [-3.09, 10.29, 53.03], [-4.46, 6.26, 53.04], [-1.89, 10.56, 51.32], [-0.23, 9.14, 51.17], [-2.6, 8.54, 51.16], [-3.77, 8.28, 49.28], [-3.05, 10.29, 49.35], [-4.47, 6.26, 49.34], [-1.88, 10.56, 47.53], [-0.22, 9.15, 47.53], [-2.6, 8.55, 47.53], [-3.77, 8.28, 45.7], [-3.06, 10.29, 45.7], [-4.49, 6.26, 45.7], [-1.88, 10.56, 43.87], [-0.22, 9.15, 43.87], [-2.6, 8.55, 43.87], [-3.77, 8.28, 42.04], [-3.06, 10.29, 42.04], [-4.49, 6.26, 42.04], [-1.88, 10.56, 40.21], [-0.22, 9.15, 40.21], [-2.6, 8.55, 40.21], [-3.75, 8.27, 38.44], [-3.04, 10.28, 38.4], [-4.48, 6.28, 38.4], [-1.9, 10.57, 36.48], [-0.26, 9.15, 36.62], [-2.6, 8.53, 36.56], [-3.75, 8.27, 34.89], [-3.07, 10.32, 34.74], [-4.42, 6.26, 34.8], [-4.73, 11.7, 52.79], [3.54, 4.58, 53.03], [-5.4, 9.69, 53.04], [-6.62, 9.41, 51.32], [-4.97, 8.0, 51.17], [-3.55, 11.97, 51.16], [-4.72, 11.71, 49.28], [3.58, 4.58, 49.35], [-5.42, 9.69, 49.34], [-6.61, 9.42, 47.53], [-4.95, 8.01, 47.53], [-3.54, 11.97, 47.53], [-4.72, 11.7, 45.7], [3.57, 4.58, 45.7], [-5.43, 9.69, 45.7], [-6.61, 9.42, 43.87], [-4.95, 8.01, 43.87], [-3.54, 11.97, 43.87], [-4.72, 11.7, 42.04], [3.57, 4.58, 42.04], [-5.43, 9.69, 42.04], [-6.61, 9.42, 40.21], [-4.95, 8.01, 40.21], [-3.54, 11.97, 40.21], [-4.67, 11.7, 38.44], [3.58, 4.58, 38.39], [-5.44, 9.75, 38.33], [-6.6, 9.42, 36.45], [-4.96, 8.01, 36.58], [-3.56, 11.95, 36.59], [-4.67, 11.65, 34.77], [3.49, 4.55, 34.85], [-5.41, 9.63, 34.7], [1.9, 5.99, 52.79], [-1.19, 3.43, 53.03], [1.22, 3.98, 53.04], [0.01, 3.7, 51.32], [1.66, 2.29, 51.17], [-0.71, 1.69, 51.16], [1.91, 5.99, 49.28], [-1.15, 3.44, 49.35], [1.2, 3.98, 49.34], [0.01, 3.71, 47.53], [1.67, 2.29, 47.53], [-0.7, 1.69, 47.53], [1.9, 5.99, 45.7], [-1.16, 3.44, 45.7], [1.19, 3.98, 45.7], [0.01, 3.71, 43.87], [1.67, 2.29, 43.87], [-0.7, 1.69, 43.87], [1.9, 5.99, 42.04], [-1.16, 3.44, 42.04], [1.19, 3.98, 42.04], [0.01, 3.71, 40.21], [1.67, 2.29, 40.21], [-0.7, 1.69, 40.21], [1.91, 5.96, 38.45], [-1.16, 3.44, 38.42], [1.2, 3.97, 38.39], [-0.06, 3.68, 36.7], [1.6, 2.41, 36.36], [-0.76, 1.71, 36.59], [1.99, 6.01, 34.78], [-0.95, 3.49, 34.71], [1.38, 4.08, 33.94], [-2.83, 4.85, 52.79], [-2.14, 6.86, 53.03], [0.28, 7.4, 53.04], [-0.94, 7.13, 51.32], [0.71, 5.72, 51.17], [-1.66, 5.12, 51.16], [-2.83, 4.85, 49.28], [-2.1, 6.87, 49.35], [0.26, 7.41, 49.34], [-0.93, 7.13, 47.53], [0.73, 5.72, 47.53], [-1.65, 5.12, 47.53], [-2.83, 4.85, 45.7], [-2.11, 6.86, 45.7], [0.24, 7.4, 45.7], [-0.93, 7.13, 43.87], [0.73, 5.72, 43.87], [-1.65, 5.12, 43.87], [-2.83, 4.85, 42.04], [-2.11, 6.86, 42.04], [0.24, 7.4, 42.04], [-0.93, 7.13, 40.21], [0.73, 5.72, 40.21], [-1.65, 5.12, 40.21], [-2.87, 4.89, 38.45], [-2.1, 6.88, 38.4], [0.29, 7.34, 38.32], [-0.87, 7.13, 36.41], [0.73, 5.55, 36.36], [-1.68, 5.12, 36.62], [-2.86, 4.93, 34.93], [-2.06, 6.89, 34.71], [0.44, 7.48, 34.8]], "relaxed_positions_A": [[-0.95, 7.39, 7.44], [-2.84, 9.11, 7.65], [-0.95, 6.83, 9.91], [-2.84, 5.12, 10.13], [-0.95, 8.61, 12.96], [-2.84, 6.91, 13.22], [-0.95, 4.62, 15.45], [-2.84, 6.33, 15.72], [-0.95, 7.39, 18.41], [-2.84, 9.09, 18.68], [-0.95, 6.81, 20.9], [-2.84, 5.1, 21.17], [-0.95, 8.61, 23.86], [-2.84, 6.91, 24.13], [-0.95, 4.62, 26.36], [-2.84, 6.33, 26.62], [-0.85, 7.5, 29.33], [-2.87, 9.14, 29.51], [-0.86, 7.18, 31.75], [-2.58, 5.48, 32.0], [-4.74, 7.39, 7.44], [-6.63, 9.11, 7.65], [-4.73, 6.83, 9.91], [-2.84, 9.69, 10.13], [-4.73, 8.61, 12.96], [-2.84, 11.48, 13.22], [-0.95, 9.19, 15.45], [-2.84, 10.9, 15.72], [-4.73, 7.39, 18.41], [-6.62, 9.09, 18.68], [-4.73, 6.81, 20.9], [-2.84, 9.67, 21.17], [-4.73, 8.61, 23.86], [-2.84, 11.48, 24.13], [-0.95, 9.19, 26.36], [-2.84, 10.9, 26.62], [-4.77, 7.41, 29.25], [-6.68, 9.09, 29.52], [-4.75, 6.8, 31.78], [-2.68, 9.44, 31.98], [-4.74, 11.96, 7.44], [0.94, 4.54, 7.65], [-4.73, 11.4, 9.91], [-6.63, 9.69, 10.13], [2.84, 4.04, 12.96], [0.95, 2.34, 13.22], [-4.73, 9.19, 15.45], [0.95, 1.75, 15.72], [-4.73, 11.96, 18.41], [0.95, 4.52, 18.68], [-4.73, 11.38, 20.9], [-6.62, 9.67, 21.17], [2.84, 4.04, 23.86], [0.95, 2.34, 24.13], [-4.73, 9.19, 26.36], [0.95, 1.75, 26.62], [-4.85, 11.99, 29.36], [0.91, 4.44, 29.85], [-4.66, 11.17, 31.89], [-6.54, 9.39, 32.04], [-0.95, 2.82, 7.44], [-2.84, 4.54, 7.65], [-0.95, 2.26, 9.91], [0.94, 5.12, 10.13], [-0.95, 4.04, 12.96], [0.95, 6.91, 13.22], [2.84, 4.62, 15.45], [0.95, 6.33, 15.72], [-0.95, 2.82, 18.41], [-2.84, 4.52, 18.68], [-0.95, 2.23, 20.9], [0.95, 5.1, 21.17], [-0.95, 4.04, 23.86], [0.95, 6.91, 24.13], [2.84, 4.62, 26.36], [0.95, 6.33, 26.62], [-0.85, 2.84, 29.39], [-2.68, 4.62, 29.68], [-0.93, 1.85, 32.01], [-0.15, 4.06, 33.0], [-3.78, 8.28, 52.78], [-3.09, 10.3, 53.03], [-4.46, 6.27, 53.03], [-1.89, 10.56, 51.32], [-0.24, 9.15, 51.16], [-2.61, 8.55, 51.16], [-3.78, 8.28, 49.27], [-3.05, 10.3, 49.34], [-4.48, 6.27, 49.34], [-1.88, 10.57, 47.52], [-0.22, 9.16, 47.52], [-2.6, 8.55, 47.52], [-3.78, 8.28, 45.69], [-3.06, 10.3, 45.69], [-4.49, 6.27, 45.69], [-1.88, 10.57, 43.86], [-0.22, 9.16, 43.86], [-2.6, 8.55, 43.86], [-3.78, 8.28, 42.04], [-3.06, 10.3, 42.04], [-4.49, 6.27, 42.04], [-1.88, 10.57, 40.21], [-0.22, 9.16, 40.21], [-2.6, 8.55, 40.21], [-3.76, 8.28, 38.4], [-3.04, 10.29, 38.39], [-4.48, 6.28, 38.4], [-1.9, 10.58, 36.44], [-0.26, 9.16, 36.6], [-2.6, 8.54, 36.53], [-3.75, 8.29, 34.85], [-3.05, 10.34, 34.72], [-4.41, 6.28, 34.79], [-4.73, 11.71, 52.78], [3.53, 4.58, 53.03], [-5.41, 9.7, 53.03], [-6.62, 9.42, 51.32], [-4.97, 8.01, 51.16], [-3.55, 11.98, 51.16], [-4.72, 11.71, 49.27], [3.58, 4.59, 49.34], [-5.42, 9.7, 49.34], [-6.62, 9.43, 47.52], [-4.95, 8.01, 47.52], [-3.55, 11.98, 47.52], [-4.72, 11.71, 45.69], [3.56, 4.59, 45.69], [-5.44, 9.7, 45.69], [-6.62, 9.43, 43.86], [-4.95, 8.01, 43.86], [-3.55, 11.98, 43.86], [-4.72, 11.71, 42.04], [3.56, 4.59, 42.04], [-5.44, 9.7, 42.04], [-6.62, 9.43, 40.21], [-4.95, 8.01, 40.21], [-3.55, 11.98, 40.21], [-4.67, 11.71, 38.39], [3.58, 4.59, 38.39], [-5.43, 9.75, 38.34], [-6.58, 9.43, 36.43], [-4.96, 8.02, 36.57], [-3.55, 11.96, 36.57], [-4.66, 11.68, 34.75], [3.52, 4.57, 34.85], [-5.39, 9.65, 34.71], [1.9, 6.0, 52.78], [-1.2, 3.44, 53.03], [1.22, 3.98, 53.03], [0.0, 3.71, 51.32], [1.65, 2.29, 51.16], [-0.71, 1.69, 51.16], [1.9, 6.0, 49.27], [-1.16, 3.44, 49.34], [1.2, 3.98, 49.34], [0.01, 3.71, 47.52], [1.67, 2.3, 47.52], [-0.71, 1.7, 47.52], [1.9, 6.0, 45.69], [-1.17, 3.44, 45.69], [1.19, 3.98, 45.69], [0.01, 3.71, 43.86], [1.67, 2.3, 43.86], [-0.71, 1.7, 43.86], [1.9, 6.0, 42.04], [-1.17, 3.44, 42.04], [1.19, 3.98, 42.04], [0.01, 3.71, 40.21], [1.67, 2.3, 40.21], [-0.71, 1.7, 40.21], [1.91, 5.97, 38.41], [-1.15, 3.46, 38.41], [1.2, 3.97, 38.39], [-0.06, 3.69, 36.66], [1.62, 2.42, 36.38], [-0.75, 1.72, 36.59], [2.0, 6.02, 34.76], [-0.96, 3.49, 34.69], [1.38, 4.03, 34.0], [-2.84, 4.85, 52.78], [-2.14, 6.87, 53.03], [0.27, 7.41, 53.03], [-0.94, 7.14, 51.32], [0.71, 5.72, 51.16], [-1.66, 5.12, 51.16], [-2.83, 4.86, 49.27], [-2.1, 6.87, 49.34], [0.25, 7.41, 49.34], [-0.94, 7.14, 47.52], [0.72, 5.73, 47.52], [-1.65, 5.12, 47.52], [-2.83, 4.86, 45.69], [-2.11, 6.87, 45.69], [0.24, 7.41, 45.69], [-0.94, 7.14, 43.86], [0.72, 5.73, 43.86], [-1.65, 5.12, 43.86], [-2.83, 4.86, 42.04], [-2.11, 6.87, 42.04], [0.24, 7.41, 42.04], [-0.94, 7.14, 40.21], [0.72, 5.73, 40.21], [-1.65, 5.12, 40.21], [-2.87, 4.9, 38.41], [-2.1, 6.89, 38.39], [0.29, 7.35, 38.33], [-0.87, 7.14, 36.38], [0.75, 5.57, 36.38], [-1.67, 5.13, 36.6], [-2.85, 4.93, 34.9], [-2.05, 6.89, 34.69], [0.43, 7.49, 34.79]], "largest_force_eV_per_A": 0.051}, "notes_on_the_results": {"warnings": ["In the slab of ZrO₂, the elements' potentials have shifted from the bulk's by amounts that differ by 0.37 eV, and their mean places its edges.", "The joined cell has rearranged, moving an atom of Ge in GeSe by 1.8 Å, and another search could end elsewhere.", "The crystals have begun to react or mix, and the values include that. These atoms have lost at least half of their shortest bonds to their own crystal, and are bonded to the other: 1 Ge of GeSe (from Se to O).", "The calculated cell of GeSe differs in shape from its measured one by over 5%, so the fit and the strains may not be the real crystal's."]}, "run_times": ["structure search with the learned potential PET-MAD and D3 (212 atoms): 433 s on 16 vCPUs (Intel Xeon).", "r²SCAN+rVV10 potentials and edges of a bulk crystal in our DFT code, 2 runs (3 to 8 atoms): 3 to 7 s each on 16 vCPUs (AMD EPYC).", "HSE06 band edges of a bulk crystal in our DFT code, 2 runs (3 to 8 atoms): 7 to 10 s each on 16 vCPUs (AMD EPYC, Intel Xeon).", "r²SCAN+rVV10 relaxation of a slab in our DFT code, 3 runs (80 to 212 atoms): 98 to 1,892 s each on 16 vCPUs (AMD EPYC).", "r²SCAN+rVV10 single point of a slab in our DFT code, 3 runs (80 to 212 atoms): 61 to 638 s each on 16 vCPUs (AMD EPYC)."]}